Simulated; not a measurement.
{"formula": "MnMoN2", "space_group": "P6_3/mmc", "property": "Bader charges", "method": {"name": "r²SCAN, with Bader's analysis of the density", "program": "our DFT code", "known_error": "In our tests on over 100 crystals, our DFT code's and VASP's mean charges of an element differed by 0.01 e in the median, and by about 0.3 e at most, in perchlorates, where our DFT code's match a calculation with all the electrons."}, "notes": ["A Bader charge is not an oxidation state: in a salt it's usually smaller, and in an alloy it also counts how the atoms share the space.", "Our own script averages the atoms' charges, and gives any maximum of the density on a bond between two like atoms of a non-metal or metalloid to those atoms.", "The remaining notes are on the crystal's structure and ground state.", "r²SCAN can choose the wrong magnetic order, or give one to a crystal that really has none."], "caution": "The crystal's structure or ground state is in some doubt; see the notes after the results.", "values": {"mean_charges_e": {"Mn": 1.4, "Mo": 1.68, "N": -1.54}, "mean_basin_volumes_Å3": {"Mn": 8.7, "Mo": 10.7, "N": 10.2}}, "structure": {"cell": {"a": 2.926, "c": 10.763}, "sites": [["Mn", "2a", 0, 0, 0], ["Mo", "2c", "1/3", "2/3", 0.25], ["N", "4f", "1/3", "2/3", 0.6303]], "relaxed_in": "r²SCAN", "starting_structure": "a calculated one from the Materials Cloud three-dimensional crystals database, as copied in the data set Massive Atomic Diversity"}, "ground_state": {"method": "r²SCAN", "program": "our DFT code", "energy_above_hull_meV_per_atom": 0, "magnetic_order": "antiferromagnetic"}, "notes_on_the_results": {"notes": ["The remaining notes are on the crystal's structure and ground state.", "A non-collinear magnetic order, of which none was calculated, is likely to be lower.", "In its magnetic order, a distortion shifts atoms by up to 0.06 Å, which is averaged out in the structure that is given.", "Without a U, the gap in r²SCAN of a compound with moments on an open d shell can be several times too narrow."]}, "run_times": {"this_property": ["Our DFT code, r²SCAN single point with Bader charges (32 atoms, 192 k-points, spin-polarised): 66 s on 16 vCPUs (AMD EPYC)."]}}